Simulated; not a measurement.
{"formula": "MnNbO3", "space_group": "P-1", "property": "dielectric response", "method": {"name": "r²SCAN+U (U = 1.7 eV on Mn) finite displacements for the vibrations and the Born charges, by forces and Berry phases, and HSE06 perturbation theory for the electronic permittivity, at 0 K, in its magnetic order", "program": "dft", "known_error": "In our tests of this method on magnetic insulators in which HSE06 gave a value, most of them with a U, the electronic permittivity was typically 5% from the measured one (12 crystals, whose mean errors reached 10%), and the static one typically 7% (15, many measured at room temperature, whose mean errors reached 21%)."}, "notes": ["Perturbation theory here doesn't take r²SCAN with spin, so the electronic permittivity is HSE06's, on the same structure.", "The indices and the reflectance, at normal incidence, hold well below the gap and above the vibrations, and the polarisability is by Clausius and Mossotti's relation. A single permittivity is a mean over directions, and the single index and the reflectance follow from the mean electronic permittivity. The principal indices are listed lowest first, and the birefringence is their spread.", "Tensors have x along a and y in the plane of a and b, and a Born tensor is that of the atom at its site's listed position, with a row for each direction of the field. An element's sites are numbered in the structure's order.", "The listed frequencies are harmonic, at Γ and transverse, with each degenerate set given once. Stability away from Γ wasn't calculated.", "The remaining notes are on the crystal's structure and ground state.", "In our tests on oxides, the gap in r²SCAN with a U missed measured ones by 0.5 eV on average, and was about as often too wide as too narrow.", "r²SCAN+U can choose the wrong magnetic order, or give one to a crystal that really has none."], "caution": "Some of these results are doubtful; see the notes after them.", "values": {"static_permittivity": 17.0, "electronic_permittivity": 5.58, "ionic_permittivity": 11.4, "refractive_index": 2.36, "principal_refractive_indices": [2.174, 2.305, 2.587], "birefringence": 0.412, "reflectance_below_the_gap": 0.164, "electronic_polarisability_Å3_per_formula_unit": 8.48, "static_permittivity_tensor": [[15.8, -1.8, -0.1], [-1.8, 17.5, 3.9], [-0.1, 3.9, 17.7]], "electronic_permittivity_tensor": [[6.21, 0.65, 0.1], [0.65, 5.7, 0.28], [0.1, 0.28, 4.82]], "born_charges_e": [{"site": "Mn", "mean": 2.65, "tensor": [[2.35, -0.16, -0.07], [0.02, 2.57, 0.19], [-0.08, -0.02, 3.04]]}, {"site": "Nb", "mean": 4.34, "tensor": [[4.17, -1.08, -0.22], [-1.07, 5.03, 0.66], [-0.36, 0.56, 3.82]]}, {"site": "O1", "mean": -2.62, "tensor": [[-3.46, 1.11, -0.18], [0.31, -1.89, -0.8], [-0.28, -0.59, -2.5]]}, {"site": "O2", "mean": -2.48, "tensor": [[-1.62, -0.29, 0.58], [0.48, -3.71, -0.83], [0.69, -0.81, -2.1]]}, {"site": "O3", "mean": -1.9, "tensor": [[-1.43, 0.42, -0.11], [0.27, -2.0, 0.78], [0.04, 0.86, -2.26]]}], "infrared_active_frequencies_cm-1": [164, 184, 214, 260, 297, 333, 364, 409, 432, 478, 600, 620], "permittivity_that_each_adds": [1.16, 0.11, 2.33, 2.33, 0.16, 1.52, 0.74, 0.57, 0.33, 1.48, 0.42, 0.3], "other_optical_frequencies_cm-1": [157, 165, 194, 208, 234, 242, 321, 334, 349, 435, 450, 478, 553, 603, 686], "highest_polar_longitudinal_frequency_cm-1": 757}, "structure": {"cell": {"a": 5.137, "b": 5.236, "c": 5.702, "alpha": 66.43, "beta": 64.26, "gamma": 61.34}, "sites": [["Mn", "2i", 0.1391, 0.1501, 0.0726], ["Nb", "2i", 0.3667, 0.3608, 0.4639], ["O", "2i", 0.0463, 0.4727, 0.2626], ["O", "2i", 0.2795, 0.9327, 0.7204], ["O", "2i", 0.4455, 0.7447, 0.2351]], "relaxed_in": "r²SCAN+U (U = 1.7 eV on Mn)", "starting_structure": "a calculated one from the Open Quantum Materials Database"}, "ground_state": {"method": "r²SCAN+U", "program": "dft", "energy_above_hull_meV_per_atom": 43, "magnetic_order": "antiferromagnetic"}, "notes_on_the_results": {"notes": ["Of the 11.4 that the ions add to the mean permittivity, 2.33 comes from the vibration at 214 cm⁻¹ (kinetic energy 61% Mn, 26% O and 13% Nb), 2.33 from that at 260 cm⁻¹ (80% O and 13% Mn) and 1.52 from that at 333 cm⁻¹ (76% O and 18% Nb). The lowest vibration that adds 0.1 or more is at 164 cm⁻¹ (65% Mn, 23% Nb and 12% O), and adds 1.16. The polar vibrations' mean frequency, weighted by what each adds and taken over inverse squares, is 262 cm⁻¹.", "The lowest optical vibration's kinetic energy is 81% Mn and 16% Nb, and the highest one's 99% O.", "Where the gap without exact exchange is narrow or closed, as it is here, HSE06's electronic permittivity can be far off.", "The structure's symmetry forbids piezoelectricity.", "For comparison, the crystal was relaxed again and calculated wholly in PBEsol, with a U of 3.9 eV on Mn. Its volume there is 0.6% smaller. Its gap on the k-mesh is then 0.51 eV. That gives a mean electronic permittivity of 7.91 and a static one of 19.4, with the lowest vibration at 154 cm⁻¹. That relaxation, and any run in PBEsol with phonons or Berry phases, count in this record's times, but not in its values.", "The remaining notes are on the crystal's structure and ground state.", "The crystal's relaxation began in space group R-3 with 10 atoms in the primitive cell, and didn't keep that symmetry."]}, "run_times": {"this_property": ["r²SCAN+U finite-difference Γ-point phonons with their ground state (10 atoms, 180 k-points, spin-polarised): 8.3 min on 16 vCPUs (AMD EPYC).", "r²SCAN+U single point with Berry-phase polarisation, 31 runs (10 atoms, 392 k-points, spin-polarised): 18 to 32 s each on 16 vCPUs (AMD EPYC), summing to 13 min.", "HSE06 single point (10 atoms, 80 k-points, spin-polarised): 46 s on 16 vCPUs (AMD EPYC).", "HSE06 DFPT permittivity and Born charges with their ground state (10 atoms, 80 k-points, further k-points of its own for the field's response, spin-polarised): 5.2 min on 32 vCPUs (AMD EPYC).", "PBEsol+U single point (10 atoms, 100 k-points, spin-polarised): 16 s on 4 vCPUs (AMD EPYC).", "PBEsol+U single point, 2 runs (10 atoms, spin-polarised): 17 s (384 k-points) and 17 s (392 k-points) on 16 vCPUs (AMD EPYC).", "PBEsol+U relaxation (10 atoms, 180 k-points, spin-polarised, 8 steps): 23 s on 16 vCPUs (AMD EPYC).", "PBEsol+U single point with band energies, 3 runs (10 atoms, 392 k-points, spin-polarised): from 14 s (bands at 15 k-points) to 31 s (bands at 546 k-points) on 16 vCPUs (AMD EPYC), summing to 68 s.", "PBEsol+U DFPT Γ-point phonons, permittivity and Born charges with their ground state (10 atoms, 392 k-points, further k-points of its own for the field's response, spin-polarised): 4.6 min on 16 vCPUs (AMD EPYC).", "Together these used 10 vCPU-hours."]}}